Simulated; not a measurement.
{"formula": "Sc4InSbO", "space_group": "Cmcm", "property": "Bader charges", "method": {"name": "r²SCAN, with Bader's analysis of the density", "program": "our DFT code", "known_error": "In our tests on over 100 crystals, our DFT code's and VASP's mean charges of an element differed by 0.01 e in the median, and by about 0.3 e at most, in perchlorates, where our DFT code's match a calculation with all the electrons."}, "notes": ["A Bader charge is not an oxidation state: in a salt it's usually smaller, and in an alloy it also counts how the atoms share the space.", "Our own script averages the atoms' charges, and gives any maximum of the density on a bond between two like atoms of a non-metal or metalloid to those atoms.", "Electrons between the atoms, as in an electride, count as an atom's unless the density has a maximum there.", "The values leave out spin–orbit coupling."], "caution": "The crystal's structure or ground state is in some doubt; see the notes after the results.", "values": {"mean_charges_e": {"Sc": 1.43, "In": -2.14, "Sb": -2.04, "O": -1.54}, "mean_basin_volumes_Å3": {"Sc": 12.6, "In": 39.0, "Sb": 39.5, "O": 12.4}}, "structure": {"cell": {"a": 6.077, "b": 15.305, "c": 6.076}, "sites": [["Sc", "4c", 0, 0.0863, 0.25], ["Sc", "4c", 0, 0.4139, 0.25], ["Sc", "8d", 0.25, 0.25, 0], ["In", "4c", 0, 0.6074, 0.25], ["Sb", "4c", 0, 0.8918, 0.25], ["O", "4c", 0, 0.2497, 0.25]], "relaxed_in": "r²SCAN", "starting_structure": "a calculated one from the Alexandria database"}, "ground_state": {"method": "r²SCAN", "program": "our DFT code", "energy_above_hull_meV_per_atom": 73, "magnetic_order": "ferromagnetic"}, "notes_on_the_results": {"notes": ["The remaining notes are on the crystal's structure and ground state.", "DFT often gives a metal weak moments that the real one lacks, so this one's may not be real."]}, "run_times": {"this_property": ["Our DFT code, r²SCAN single point with Bader charges (14 atoms, 320 k-points, spin-polarised): 69 s on 16 vCPUs (Intel Xeon)."]}}